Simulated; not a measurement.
{"formula": "Tm2S3", "space_group": "Ia-3", "property": "relaxed structure and ground state", "method": {"name": "AM05", "program": "VASP 6.6.1", "in_general": "The crystal is relaxed with density functional theory in VASP, a plane-wave PAW code, using AM05, a GGA functional, with spin. DFT starts from a learned potential's guess (PET-MAD or PET-OMat) where that lies near the starting structure, and from the starting structure too where the guess goes far. A few collinear magnetic orders are tried wherever a moment survives, and the relaxation keeps the starting symmetry unless such an order lowers it. All this is at 0 K, for perfectly ordered crystals, without zero-point energy, spin–orbit coupling, a Hubbard U or long-range dispersion forces. VASP gives the energies, forces and stresses, and our own optimiser moves the atoms and the cell, with the stress corrected for the finite cutoff.", "caveats": ["Tm's empty 4f level may really lie below the conduction band, and narrow the gap.", "Holding 4f in the core can leave false steps in formation energy against La and Lu, which keep it in the valence. We haven't measured them in AM05. A frozen 4f shell overstates the lanthanides' contraction. In our r²SCAN tests against measured cells, insulators' volumes were typically 2% too large with Pr or Nd and 1 to 2% too small with Dy to Tm, against 0.5% too large with Y, La or Lu.", "Our PAW files hold the 4f electrons of Tm in the core, as those of a trivalent ion, so its 4f moments and levels are left out unless a method treats that shell by name."]}, "notes": ["Tm is calculated as trivalent, with its 4f electrons held in the core, so their moment and levels are left out."], "values": {"volume_Å3_per_atom": 23.86, "density_g_per_cm3": 6.04, "band_gap_eV": 2.13, "least_direct_gap_eV": 2.13, "magnetic_order_without_4f_moments": "none"}, "structure": {"cell": {"a": 12.404}, "sites": [["Tm", "8a", 0, 0, 0], ["Tm", "24d", 0.2994, 0, 0.25], ["S", "48e", 0.0889, 0.1437, 0.6335]], "relaxed_in": "AM05", "starting_structure": "a measured one from the Crystallography Open Database", "before_relaxation": {"space_group": "Ia-3", "cell": {"a": 12.489}, "sites": [["Tm", "8a", 0, 0, 0], ["Tm", "24d", 0.2978, 0, 0.25], ["S", "48e", 0.0891, 0.1438, 0.6334]]}}, "measured": ["Measured at an unlisted temperature: a = 12.489 Å (Zhurnal Neorganicheskoi Khimii 35, 869, 1990; COD 1537163). The relaxed volume is 2.0% smaller. In the measured cell, the relaxed fractional coordinates put every atom within 0.02 Å of its measured place."], "notes_on_the_results": {"notes": ["Relaxed Tm₂S₃: space group Ia-3, 40 atoms in the primitive cell, 23.86 Å³ per atom, 6.04 g/cm³", "Neighbours: Tm1 has 6 S at 2.67 Å [TmS₆ octahedron, angles 83 to 97°]. Tm2 has 6 S (4 at 2.68 and 2 at 2.69 Å). S has 4 Tm (1 at 2.67, 2 at 2.68 and 1 at 2.69 Å). The shortest Tm–Tm distance is 3.98 Å.", "Elemental S couldn't be calculated in AM05, so there is no formation energy.", "Holding 4f in the core can leave false steps in formation energy against La and Lu, which keep it in the valence. We haven't measured them in AM05. A frozen 4f shell overstates the lanthanides' contraction. In our r²SCAN tests against measured cells, insulators' volumes were typically 2% too large with Pr or Nd and 1 to 2% too small with Dy to Tm, against 0.5% too large with Y, La or Lu. Tm's empty 4f level may really lie below the conduction band, and narrow the gap.", "Magnetism: no moments survive from a start with parallel spins. Tm's 4f moment is left out, since its 4f electrons are held in the core.", "Band gap (AM05): 2.13 eV, direct, at Γ."]}, "run_times": {"this_calculation": ["The learned potential PET-OMat, first guess at the structure, which DFT may not use (40 atoms): 7 s on 4 vCPUs (Intel Xeon).", "VASP, AM05 single point, 2 runs (40 atoms): 2.0 min (2×2×2 k-mesh, spin-polarised, light settings) and 2.3 min (3×3×3 k-mesh) on 32 vCPUs.", "The learned potential PET-OMat, finite-difference Hessian to precondition DFT's relaxation (40 atoms): 9 s on 4 vCPUs (Intel Xeon).", "VASP, AM05 relaxation (40 atoms, 2×2×2 k-mesh, 3 steps): 3.1 min on 32 vCPUs (Intel Xeon).", "VASP, AM05 single point with band energies (40 atoms, 3×3×3 k-mesh, bands at 10 k-points): 2.3 min on 32 vCPUs (Intel Xeon).", "Together these used 5.2 vCPU-hours."]}}